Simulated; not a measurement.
{"formula": "BiNbSe2", "space_group": "R-3m", "property": "orbital make-up of the electronic states", "method": {"name": "r²SCAN, with Löwdin's projections of the states", "program": "our DFT code", "known_error": "In our tests on 61 crystals, our DFT code and VASP agreed within 0.05 eV on a centre and 1 point on a share nine times in ten, but another choice of orbitals often changes a share by 10 to 60% of itself, and typically moves a centre by 0.1 eV, or by 0.3 for an early metal's d and 0.7 for a metal's p."}, "notes": ["Our DFT code projects the states on free atoms' orbitals, made orthogonal by Löwdin's method, and our own script averages over energy, so counts and shares are approximate.", "A shell's centre is the mean energy of the middle 80% of its filled states, over all its element's atoms, and its marks are the means around their 10% and 90% points. Its count includes its share of the bonds, so a formally empty shell has one too.", "Energies are from the Fermi level, and states are counted down to −17 eV. A shell may have gaps between its marks, so its centre is a mean and needn't be a level. Weight in a distant band can pull a mark far out, and the centre too.", "Densities of states are of both spins, and are converged to about 5%, except beside narrow peaks and in dips. Those at the Fermi level are averaged over about 0.1 eV, so beside a steep edge they take in its tail.", "The rest of the states lies in shells that aren't named, such as most elements' outer s, or in no orbital, as between the atoms. Most metals' empty p shells aren't projected on, so their neighbours' counts and shares take in part of that weight.", "These states are calculated without spin–orbit coupling, which would split Bi 6p and Se 4p."], "values": {"filled_shells": {"Bi 6s": {"electrons_per_atom": 1.9, "centre_eV": -11.15, "lower_mark_eV": -12.9, "upper_mark_eV": -6.7}, "Bi 6p": {"electrons_per_atom": 2.9, "centre_eV": -3.02, "lower_mark_eV": null, "upper_mark_eV": -0.6}, "Nb 4d": {"electrons_per_atom": 4.2, "centre_eV": -3.3, "lower_mark_eV": null, "upper_mark_eV": -0.6}, "Se 4p": {"electrons_per_atom": 4.4, "centre_eV": -4.09, "lower_mark_eV": -5.9, "upper_mark_eV": -2.0}}, "states_at_the_fermi_level_per_eV_per_atom": 0.54, "mean_states_per_eV_per_atom_in_ranges_from_the_fermi_level": {"−1.5 to 0 eV": 0.44, "−0.3 to 0 eV": 0.37, "0 to 0.3 eV": 0.66, "0 to 1.5 eV": 0.69}, "shares_at_the_fermi_level_percent": {"Nb 4d": 50, "Bi 6p": 27, "Se 4p": 17, "Bi 6s": 1, "the rest": 5}, "states_at_the_fermi_level_per_eV_per_atom_of_its_element": {"Bi 6s": 0.024, "Bi 6p": 0.58, "Nb 4d": 1.09, "Se 4p": 0.18}}, "structure": {"cell": {"a": 3.496, "c": 27.941}, "sites": [["Bi", "3a", 0, 0, 0], ["Nb", "3b", 0, 0, 0.5], ["Se", "6c", 0, 0, 0.1073]], "relaxed_in": "r²SCAN", "starting_structure": "a calculated one from the Alexandria database"}, "ground_state": {"method": "r²SCAN", "program": "our DFT code", "energy_above_hull_meV_per_atom": 123, "magnetic_order": "none"}, "notes_on_the_results": {"notes": ["Part of Bi 6p lies far down, among the s bands, which pull its lower mark down to −7.8 eV, so that isn't given as a value.", "Part of Nb 4d lies far down, among the s bands, which pull its lower mark down to −8.5 eV, so that isn't given as a value.", "Within 1.5 eV of the Fermi level the density of states, per eV and atom and averaged over about 0.1 eV, is highest (0.80) at +1.00 eV. Within 1.5 eV of the Fermi level it is lowest (0.33) at −0.20 eV."]}, "run_times": {"this_property": ["Our DFT code, r²SCAN single point with density of states (4 atoms, 12×12×12 k-mesh, 22×22×22 k-mesh for the density of states): 19 s on 16 vCPUs (AMD EPYC)."]}}